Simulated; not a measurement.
{"formula": "Ta4CTe5", "space_group": "C2/m", "property": "plasma frequency and Fermi velocity", "method": {"name": "r²SCAN", "program": "The DFT code and BoltzTraP2 26.3.1", "known_error": "In our tests on 28 metals, its plasma frequencies missed the measured ones by 13% in the median and were mostly too high, most of all in the magnets Fe and FeSn, at 1.7 and 2.6 times the measured."}, "notes": ["BoltzTraP2 interpolated the bands from 1897 irreducible k-points. The sums over the Fermi surface are at 300 K, without spin–orbit coupling. The plasma frequency is Drude's, unscreened. All electrons are taken to have one mean free path λ, which isn't calculated. Correlations that make electrons heavier are left out."], "structure": {"cell": {"a": 17.41, "b": 3.616, "c": 7.657, "beta": 103.08}, "sites": [["Ta", "4i", 0.1226, 0, 0.063], ["Ta", "4i", 0.4982, 0, 0.1838], ["C", "2a", 0, 0, 0], ["Te", "2c", 0, 0, 0.5], ["Te", "4i", 0.3339, 0, 0.1713], ["Te", "4i", 0.3405, 0, 0.6578]], "relaxed_in": "r²SCAN", "starting_structure": "a calculated one from the Alexandria database"}, "values": {"plasma_frequency_eV": 2.1, "rms_fermi_velocity_1e5_m_per_s": 3.59, "resistivity_times_mean_free_path_1e-16_ohm_m2": 44.4, "lowest_plasma_frequency_eV": 1.59, "highest_plasma_frequency_eV": 2.55, "resistivity_times_mean_free_path_along_best_axis_1e-16_ohm_m2": 35.1, "resistivity_times_mean_free_path_along_worst_axis_1e-16_ohm_m2": 66.3}, "ground_state": {"method": "r²SCAN", "program": "dft", "energy_above_hull_meV_per_atom": 60, "magnetic_order": "none"}, "notes_on_the_results": {"notes": ["The plasma frequency is 2.55 eV along b, 2.04 along c and 1.59 normal to the bc plane, with a root mean square of 2.10. On their own k-mesh, these sums have 0.31 states per eV and atom at the Fermi level.", "The resistivity times λ is 35.1 × 10⁻¹⁶ Ω m² along b, 41.6 at 2° from c and 66.3 at 2° from the normal to the bc plane, with a harmonic mean of 44.4."]}, "run_times": {"this_property": ["r²SCAN single point with band energies, 8 runs (10 atoms, 225 k-points): from 10 s (bands at 112 k-points) to 30 s (bands at 949 k-points) on 16 vCPUs (AMD EPYC), summing to 2.5 min.", "BoltzTraP2, band interpolation and Boltzmann transport, 4 runs (10 atoms, 4 bands): from 3 s (112 irreducible k-points) to 16 s (1,897 irreducible k-points) on 4 vCPUs (AMD EPYC), summing to 27 s.", "Together these used 42 vCPU-minutes."]}}